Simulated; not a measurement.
{"property": "hyperfine couplings of a paramagnetic defect, as ESR and ENDOR would see them", "host": "α-quartz SiO₂", "formula": "SiO2", "defect": "Sc on a site of Si", "symbol": "Sc_Si", "charge": 0, "spin_S": "1/2", "method": "Every coupling is calculated by DFT, and not measured, in the plane-wave PAW program VASP 6.6.1 (a patched build), with the tensors as in Szász, Hornos, Marsman and Gali (Phys. Rev. B 88, 075202). Each is under its method's name: the screened hybrid HSE06; DD-PBE0, an unscreened hybrid with a share of 1/ε∞ = 0.417 of exact exchange (with ε∞ from r²SCAN in our DFT code); the meta-GGA r²SCAN; or the GGA PBEsol. With less exact exchange a trapped carrier tends to spread further. The cell has 144 sites, on r²SCAN's lattice from our DFT code, with the Γ point alone, a cutoff of 400 eV and the PAW files O, Sc_sv and Si_GW. The starting structure and the spin came from an earlier search over sites, shapes and spins, in r²SCAN and HSE06 in our DFT code. HSE06 relaxed it at that spin, aiming at forces under 0.05 eV/Å. Each method was then made self-consistent at that one structure and spin, from HSE06's orbitals. The contact term includes VASP's perturbative term for the core's polarisation at O and Sc, which VASP finds with a GGA's potential in every method. It leaves out the frozen core's polarisation at Si. The calculation is scalar-relativistic, with no spin–orbit coupling, and so has no g shift and no orbital term. It has no vibrations either. Nuclear spins, moments and abundances are from EasySpin's table, after Stone (IAEA INDC(NDS)-0658 and 0650).", "lab_check": "For nuclei other than transition-metal guests' own, the method passed its check against 73 measured couplings of 45 centres: HSE06's median error in a coupling's size was 7%, with 65 within 30%. DD-PBE0's was 7%, r²SCAN's 10% and PBEsol's 19%. HSE06's median error in 16 measured quadrupole couplings' sizes was 8%, and 58 of 71 centres had the point group of their source's model. Signs weren't checked, and many of the measured values were read from abstracts or from others' tables. Another 8 measured centres have no finished calculation.", "known_error": "In tests in HSE06 on a few centres, the largest coupling of the atom with the most spin changed by up to 7% in a cell twice as large (5 centres, in SiC, AlN, Si₃N₄ and HfO₂), by up to 3% with a higher cutoff and finer grids (9 centres), and by under 1% when relaxed further (10). In the first two of those tests, weaker couplings changed by up to 11% and 6%. All of those were at the Γ point. For five more centres in smaller cells of InGaZnO₄, In₂O₃ and ZnO, three of them at a mean-value point, the higher cutoff and finer grids changed none by over 4%. In narrower gaps the spin reaches further, and the errors are larger: for Se⁺ in Si, in PBEsol, 512 sites on a mesh changed the nearest Si's coupling by about 20%, and a weaker one by over a factor of two. Each PAW file was tested on a few small radicals or free ions, against all-electron X2C in PySCF in the same functional, with the coupling's operator by our own code. Each isotope below has VASP's error in a for the worst test with s-like spin, and for the worst with pure p or d spin, whose a comes from polarisation alone, where there was such a test. Those errors are percentages of the all-electron HSE06 value, and a positive one lies on the side away from zero. With p or d spin, much of r²SCAN's and PBEsol's difference from HSE06 in a is this error in the core's treatment, so b and the atoms' spins compare the functionals more fairly. The field gradients weren't tested in that way. Quadrupole couplings of B, Zn, Ga, Ge and In may be somewhat off. Searching 47 defects again, with three times the random moves, found a state that was over 0.1 eV lower at 5 of their 154 stable charges (3%), all in oxides.", "definitions": "Couplings are for H = S·A·I, with the state's whole spin S, and include the sign of the isotope's magnetic moment. The isotropic part a is the contact term. The axial part b is half of the dipolar principal value of largest size, so an axial tensor has a + 2b along its axis and a − b across it. At g = 2, 28.0 MHz splits a line by 1 mT. Vzz is the electric field gradient's principal value of largest size, and η is |Vxx − Vyy|/|Vzz|. In the methods other than HSE06, b and Vzz are from the principal values whose axes lie nearest to HSE06's. An atom's spin is the net spin, in electrons, of all the space that is nearer to it than to any other atom, so a vacancy's is shared among its neighbours. The parts by angular momentum are those within its PAW sphere, which misses much of a diffuse orbital and can take in some of a neighbour's. Places are in Å from the defect's middle. They and the axes are in the Cartesian frame of the primitive cell below. A small v is a vacancy.", "notes": ["DD-PBE0 gathers the spin more tightly, and has a force of 0.8 eV/Å at this structure. In a host that screens so weakly HSE06 can still spread a hole too far."], "structure_in_HSE06": {"in_words": "One Sc lies 0.36 Å from a 4-fold site of Si, with 4 O at 1.89 to 2.11 Å.", "atoms_as_element_x_y_z_spin": ["Sc 0.00 0.00 0.00 -0.02", "O -0.98 1.33 0.92 0.01", "O -1.01 -1.50 -0.58 0.00", "O 1.36 0.55 -1.22 0.07", "O 1.39 -0.66 1.45 0.82"]}, "spin_on_all_atoms_by_element": {"HSE06": {"O": 1.03, "Sc": -0.02, "Si": -0.01}, "DD-PBE0": {"O": 1.02, "Sc": -0.01, "Si": -0.01}, "r²SCAN": {"O": 1.04, "Sc": -0.02, "Si": -0.01}, "PBEsol": {"O": 1.03, "Sc": -0.02, "Si": -0.01}}, "isotopes": {"⁴⁵Sc": {"I": "7/2", "γ/2π_MHz/T": 10.359, "Q_barn": -0.22, "natural_abundance_percent": 100.0, "tests_on_radicals": {"with pure d spin": {"all_electron_a_in_HSE06_MHz": -230, "VASP's_error_percent": {"HSE06": 3, "r²SCAN": -24, "PBEsol": 4}}, "with s-like spin": {"all_electron_a_in_HSE06_MHz": 1569, "VASP's_error_percent": {"HSE06": -4, "r²SCAN": 1, "PBEsol": -4}}, "VASP's_error_in_b_in_HSE06_percent": 13}}, "¹⁷O": {"I": "5/2", "γ/2π_MHz/T": -5.774, "Q_barn": -0.0256, "natural_abundance_percent": 0.038, "tests_on_radicals": {"with s-like spin": {"all_electron_a_in_HSE06_MHz": -275, "VASP's_error_percent": {"HSE06": 3, "r²SCAN": 15, "PBEsol": 6}}, "with pure p spin": {"all_electron_a_in_HSE06_MHz": -58.8, "VASP's_error_percent": {"HSE06": 5, "r²SCAN": 69, "PBEsol": 19}}, "VASP's_error_in_b_in_HSE06_percent": 2}}, "²⁹Si": {"I": "1/2", "γ/2π_MHz/T": -8.465, "natural_abundance_percent": 4.6832, "tests_on_radicals": {"with s-like spin": {"all_electron_a_in_HSE06_MHz": -416, "VASP's_error_percent": {"HSE06": 1, "r²SCAN": -5, "PBEsol": 2}}, "with pure p spin": {"all_electron_a_in_HSE06_MHz": -145, "VASP's_error_percent": {"HSE06": 3, "r²SCAN": -15, "PBEsol": 8}}, "VASP's_error_in_b_in_HSE06_percent": -1}}}, "about_the_shells": "No symmetry was imposed on the runs. The approximate point group has those of the crystal's operations that keep the nearby atoms within 0.07 Å (0.2 Å in a flexible network, if its bonds match), and the main spins and their couplings within 15%, in HSE06 or on a mesh if one was run. Spins and tensors are averaged over it, since the supercell and its k-point often have less symmetry than the defect. Where they split like nuclei by more than that, the group found is too low. A shell is the nuclei of one element that lie about as far from the defect's middle and whose principal values match within about 5% of the largest, by symmetry or by chance. Its values are their mean, and its place, neighbours and axis are those of one of them. Only the defect's own atoms, those with the most spin and the most strongly coupled are given, and none that lies nearly as close to the defect's image in the next cell. The values are for one frozen structure, whose spin can be gathered on fewer atoms than ESR finds. A real centre that hops or tunnels between like distortions shows their average, and one on another of the host's sites may differ.", "approximate_point_group": "C1", "shells": [{"nucleus": "⁴⁵Sc", "count": 1, "role": "the defect's own", "place_Å": "0.00 0.00 0.00", "from_the_nearest_atom_with_the_most_spin_Å": 2.11, "neighbours": "4 O at 1.89 to 2.11 Å", "spin_on_each_atom": {"HSE06": -0.017, "DD-PBE0": -0.011, "r²SCAN": -0.022, "PBEsol": -0.018}, "spin_in_its_sphere_in_HSE06": {"s": -0.002, "p": -0.003, "d": -0.018}, "isotropic_a_MHz": {"HSE06": -20.2, "DD-PBE0": -22.2, "r²SCAN": -25.8, "PBEsol": -18.9}, "core's_part_of_a_in_HSE06_MHz": 2.27, "axial_b_MHz": {"HSE06": -0.21, "DD-PBE0": -0.36, "r²SCAN": -0.28, "PBEsol": 0.01}, "principal_values_in_HSE06_MHz": [-20.6, -20.2, -19.8], "quadrupole_coupling_eQVzz/h_MHz": {"HSE06": -45.1, "DD-PBE0": -46.4, "r²SCAN": -44.3, "PBEsol": -42.6}, "η_in_HSE06": 0.15}, {"nucleus": "¹⁷O", "count": 1, "role": "the one with the most spin in HSE06", "place_Å": "1.39 -0.66 1.45", "neighbours": "1 Si at 1.67 Å and 1 Sc at 2.11 Å", "spin_on_each_atom": {"HSE06": 0.818, "DD-PBE0": 0.909, "r²SCAN": 0.679, "PBEsol": 0.533}, "spin_in_its_sphere_in_HSE06": {"s": 0.011, "p": 0.652}, "isotropic_a_MHz": {"HSE06": -43.6, "DD-PBE0": -56.3, "r²SCAN": -77.3, "PBEsol": -17.9}, "core's_part_of_a_in_HSE06_MHz": 103, "axial_b_MHz": {"HSE06": -123, "DD-PBE0": -134, "r²SCAN": -103, "PBEsol": -78.3}, "principal_values_in_HSE06_MHz": [-289, 79.6, 78.5], "axis_of_b_in_HSE06": "0.70 0.12 -0.70", "quadrupole_coupling_eQVzz/h_MHz": {"HSE06": -13.7, "DD-PBE0": -15.4, "r²SCAN": -10.9, "PBEsol": -7.59}, "η_in_HSE06": 0.49}, {"nucleus": "¹⁷O", "count": 1, "place_Å": "0.81 -2.50 3.07", "from_the_nearest_atom_with_the_most_spin_Å": 2.52, "neighbours": "2 Si at 1.60 to 1.63 Å", "spin_on_each_atom": {"HSE06": 0.085, "DD-PBE0": 0.06, "r²SCAN": 0.097, "PBEsol": 0.1}, "spin_in_its_sphere_in_HSE06": {"s": 0.001, "p": 0.078}, "isotropic_a_MHz": {"HSE06": -4.38, "DD-PBE0": -6.44, "r²SCAN": -8.92, "PBEsol": -1.76}, "core's_part_of_a_in_HSE06_MHz": 13.0, "axial_b_MHz": {"HSE06": -15.8, "DD-PBE0": -12.0, "r²SCAN": -17.3, "PBEsol": -16.6}, "principal_values_in_HSE06_MHz": [-35.9, 11.5, 11.3], "axis_of_b_in_HSE06": "-0.09 0.90 -0.44", "quadrupole_coupling_eQVzz/h_MHz": {"HSE06": -5.06, "DD-PBE0": -5.37, "r²SCAN": -4.74, "PBEsol": -4.72}, "η_in_HSE06": 0.65}, {"nucleus": "²⁹Si", "count": 1, "place_Å": "1.91 -2.17 1.96", "from_the_nearest_atom_with_the_most_spin_Å": 1.67, "neighbours": "4 O at 1.59 to 1.67 Å", "spin_on_each_atom": {"HSE06": -0.01, "DD-PBE0": -0.009, "r²SCAN": -0.011, "PBEsol": -0.006}, "spin_in_its_sphere_in_HSE06": {"s": -0.004, "p": -0.01, "d": -0.001}, "isotropic_a_MHz": {"HSE06": 33.7, "DD-PBE0": 36.4, "r²SCAN": 31.2, "PBEsol": 24.1}, "axial_b_MHz": {"HSE06": -0.93, "DD-PBE0": -0.89, "r²SCAN": -0.67, "PBEsol": -0.65}, "principal_values_in_HSE06_MHz": [35.2, 34.1, 31.8], "axis_of_b_in_HSE06": "-0.23 0.92 -0.31"}, {"nucleus": "¹⁷O", "count": 1, "place_Å": "1.36 0.55 -1.22", "from_the_nearest_atom_with_the_most_spin_Å": 2.94, "neighbours": "1 Si at 1.59 Å and 1 Sc at 1.91 Å", "spin_on_each_atom": {"HSE06": 0.074, "DD-PBE0": 0.029, "r²SCAN": 0.126, "PBEsol": 0.14}, "spin_in_its_sphere_in_HSE06": {"s": 0.002, "p": 0.065}, "isotropic_a_MHz": {"HSE06": -10.4, "DD-PBE0": -7.78, "r²SCAN": -18.5, "PBEsol": -8.68}, "core's_part_of_a_in_HSE06_MHz": 10.4, "axial_b_MHz": {"HSE06": -12.3, "DD-PBE0": -5.37, "r²SCAN": -19.9, "PBEsol": -20.9}, "principal_values_in_HSE06_MHz": [-35.1, 2.13, 1.67], "axis_of_b_in_HSE06": "0.68 -0.24 0.69", "quadrupole_coupling_eQVzz/h_MHz": {"HSE06": 2.25, "DD-PBE0": 1.87, "r²SCAN": 2.63, "PBEsol": 2.64}, "η_in_HSE06": 1.0}, {"nucleus": "²⁹Si", "count": 1, "place_Å": "1.86 1.96 -1.77", "from_the_nearest_atom_with_the_most_spin_Å": 4.18, "neighbours": "4 O at 1.59 to 1.63 Å", "spin_on_each_atom": {"HSE06": 0.0, "DD-PBE0": 0.0, "r²SCAN": -0.001, "PBEsol": 0.0}, "spin_in_its_sphere_in_HSE06": {"p": -0.001, "d": 0.001}, "isotropic_a_MHz": {"HSE06": 3.77, "DD-PBE0": 1.54, "r²SCAN": 7.23, "PBEsol": 7.09}, "axial_b_MHz": {"HSE06": -0.38, "DD-PBE0": -0.25, "r²SCAN": -0.5, "PBEsol": -0.56}, "principal_values_in_HSE06_MHz": [4.22, 4.09, 3.01], "axis_of_b_in_HSE06": "0.40 0.82 -0.40"}, {"nucleus": "²⁹Si", "count": 1, "place_Å": "-0.68 -2.31 3.70", "from_the_nearest_atom_with_the_most_spin_Å": 3.47, "neighbours": "4 O at 1.60 to 1.63 Å", "spin_on_each_atom": {"HSE06": 0.0, "DD-PBE0": -0.001, "r²SCAN": -0.001, "PBEsol": 0.0}, "spin_in_its_sphere_in_HSE06": {"p": -0.001}, "isotropic_a_MHz": {"HSE06": 3.08, "DD-PBE0": 2.56, "r²SCAN": 3.88, "PBEsol": 3.45}, "axial_b_MHz": {"HSE06": -0.43, "DD-PBE0": -0.41, "r²SCAN": -0.42, "PBEsol": -0.4}, "principal_values_in_HSE06_MHz": [3.58, 3.44, 2.21], "axis_of_b_in_HSE06": "-0.63 -0.45 0.63"}, {"nucleus": "²⁹Si", "count": 1, "place_Å": "2.84 -4.32 0.08", "from_the_nearest_atom_with_the_most_spin_Å": 4.17, "neighbours": "4 O at 1.60 to 1.63 Å", "spin_on_each_atom": {"HSE06": 0.0, "DD-PBE0": 0.0, "r²SCAN": 0.0, "PBEsol": 0.0}, "isotropic_a_MHz": {"HSE06": 0.88, "DD-PBE0": 0.8, "r²SCAN": 1.13, "PBEsol": 0.94}, "axial_b_MHz": {"HSE06": -0.17, "DD-PBE0": -0.17, "r²SCAN": -0.14, "PBEsol": -0.13}, "principal_values_in_HSE06_MHz": [1.07, 1.03, 0.54], "axis_of_b_in_HSE06": "-0.38 0.85 0.37"}], "agreement_between_methods": {"about": "Each is against HSE06. The overlap is 1 − Σ|s − s′|/Σ(|s| + |s′|) over all atoms, and is 1 where their spins are the same. The counts and the mean are over the shells above that have a principal value of 5 MHz or more in HSE06, and the mean is of the changes' sizes, in the principal value whose axis lies nearest to that of HSE06's largest.", "DD-PBE0": {"overlap_of_the_atoms'_spins": 0.91, "shells_with_the_same_sign_of_a": "5 of 5", "same_strongest_shell": true, "mean_change_in_the_largest_principal_value_percent": 19}, "r²SCAN": {"overlap_of_the_atoms'_spins": 0.86, "shells_with_the_same_sign_of_a": "5 of 5", "same_strongest_shell": true, "mean_change_in_the_largest_principal_value_percent": 25}, "PBEsol": {"overlap_of_the_atoms'_spins": 0.73, "shells_with_the_same_sign_of_a": "5 of 5", "same_strongest_shell": true, "mean_change_in_the_largest_principal_value_percent": 25}}, "host_crystal": {"space_group": "P3_221", "primitive_cell_Å": ["4.9192 0.0000 0.0000", "-2.4596 4.2602 0.0000", "0.0000 0.0000 5.4160"], "supercell_matrix": [[-2, 1, 0], [-2, -3, 0], [2, 1, 2]], "nearest_image_Å": 13}, "run_times": ["a rough start in PBEsol or PBEsol+U, an HSE06 relaxation, and the couplings in HSE06 and then in the three other methods, in VASP (144 atoms): 6,049 s on 16 vCPUs (AMD EPYC)."]}